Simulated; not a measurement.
{"formula": "TaV2C2", "space_group": "R-3m", "property": "plasma frequency and Fermi velocity", "method": {"name": "r²SCAN", "program": "The DFT code and BoltzTraP2 26.3.1", "known_error": "In our tests on 28 metals, its plasma frequencies missed the measured ones by 13% in the median and were mostly too high, most of all in the magnets Fe and FeSn, at 1.7 and 2.6 times the measured."}, "notes": ["BoltzTraP2 interpolated the bands from 438 irreducible k-points. The sums over the Fermi surface are at 300 K, without spin–orbit coupling. The plasma frequency is Drude's, unscreened. All electrons are taken to have one mean free path λ, which isn't calculated. Correlations that make electrons heavier are left out."], "values": {"plasma_frequency_eV": 4.76, "rms_fermi_velocity_1e5_m_per_s": 4.42, "resistivity_times_mean_free_path_1e-16_ohm_m2": 10.4, "lowest_plasma_frequency_eV": 4.69, "highest_plasma_frequency_eV": 4.89, "resistivity_times_mean_free_path_along_best_axis_1e-16_ohm_m2": 9.97, "resistivity_times_mean_free_path_along_worst_axis_1e-16_ohm_m2": 10.6}, "structure": {"cell": {"a": 3.02, "c": 21.026}, "sites": [["Ta", "3a", 0, 0, 0], ["V", "6c", 0, 0, 0.2195], ["C", "6c", 0, 0, 0.3985]], "relaxed_in": "r²SCAN", "starting_structure": "a calculated one from the Alexandria database"}, "ground_state": {"method": "r²SCAN", "program": "dft", "energy_above_hull_meV_per_atom": 66, "magnetic_order": "none"}, "notes_on_the_results": {"notes": ["The plasma frequency is 4.69 eV in the ab plane and 4.89 along c, with a root mean square of 4.76. On their own k-mesh, these sums have 0.49 states per eV and atom at the Fermi level.", "The resistivity times λ is 10.6 × 10⁻¹⁶ Ω m² in the ab plane and 9.97 along c, with a harmonic mean of 10.4."]}, "run_times": {"this_property": ["r²SCAN single point with band energies, 3 runs (5 atoms, 1,024 k-points): from 10 s (bands at 144 k-points) to 14 s (bands at 438 k-points) on 4 vCPUs (AMD EPYC), summing to 35 s.", "BoltzTraP2, band interpolation and Boltzmann transport, 2 runs (5 atoms, 7 bands): 5 s (144 irreducible k-points) and 6 s (438 irreducible k-points) on 4 vCPUs (Intel Xeon).", "Together these used 3.1 vCPU-minutes."]}}